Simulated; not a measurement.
{"formula": "K2Cu2MnCl6", "space_group": "C2/m", "property": "Bader charges", "method": {"name": "r²SCAN+U+rVV10 (U = 1.7 eV on Mn), with Bader's analysis of the density", "program": "our DFT code", "known_error": "In our tests on over 100 crystals, our DFT code's and VASP's mean charges of an element differed by 0.01 e in the median, and by about 0.3 e at most, in perchlorates, where our DFT code's match a calculation with all the electrons."}, "notes": ["A Bader charge is not an oxidation state: in a salt it's usually smaller, and in an alloy it also counts how the atoms share the space.", "Our own script averages the atoms' charges, and gives any maximum of the density on a bond between two like atoms of a non-metal or metalloid to those atoms.", "The remaining notes are on the crystal's structure and ground state.", "r²SCAN binds monovalent Cu in halides too weakly against divalent Cu and the metal, by 0.3 to 0.5 eV for each Cu atom in our tests against measurement. So it makes the real CuCl, CuBr and CuI unstable, and halides with less Cu too stable.", "In our tests on five chlorides and bromides, the gap in r²SCAN with a U was up to 1.5 eV too narrow.", "r²SCAN+U+rVV10 can choose the wrong magnetic order, or give one to a crystal that really has none."], "structure": {"cell": {"a": 12.369, "b": 7.076, "c": 7.114, "beta": 121.31}, "sites": [["K", "4i", 0.2341, 0, 0.7043], ["Cu", "4i", 0.4438, 0, 0.2867], ["Mn", "2a", 0, 0, 0], ["Cl", "4i", 0.2364, 0, 0.1413], ["Cl", "8j", 0.0501, 0.2427, 0.2943]], "relaxed_in": "r²SCAN+U+rVV10 (U = 1.7 eV on Mn)", "starting_structure": "a calculated one from the Alexandria database"}, "values": {"mean_charges_e": {"K": 0.88, "Cu": 0.59, "Mn": 1.45, "Cl": -0.73}, "mean_basin_volumes_Å3": {"K": 21.8, "Cu": 15.2, "Mn": 11.3, "Cl": 30.1}}, "ground_state": {"method": "r²SCAN+U+rVV10", "program": "our DFT code", "energy_above_hull_meV_per_atom": 50, "magnetic_order": "antiferromagnetic"}, "run_times": {"this_property": ["Our DFT code, r²SCAN+U+rVV10 single point with Bader charges (22 atoms, 72 k-points, spin-polarised): 67 s on 16 vCPUs (Intel Xeon)."]}}